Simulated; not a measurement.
{"formula": "Ti4PdBi2", "space_group": "I4/mcm", "property": "relaxed structure and formation energy", "method": {"name": "r²SCAN", "program": "dft", "known_error": "On compounds other than oxides and halides in our tests, it missed measured formation enthalpies by 0.06 eV per atom and volumes by 1.6% on average. Its competing phases and elements may have used any of our builds. Put on one zero, their energies agreed within 0.13 meV per atom in nine of ten, but about one magnetic run in fifty ended in another state."}, "notes": ["A learned potential took the relaxation's first steps, and DFT finished it. No distortion of lower symmetry was looked for, except any that an order of spins or orbitals brings, so the crystal may be unstable against one.", "The hull is built from a list of measured and predicted phases of these elements, in the same method. Most of those were relaxed by a learned potential and then loosely by DFT, which in a few left the potential's cell as it was.", "In our tests the cohesive energies of 22 transition metals missed by 0.4 eV per atom on average, and a compound carries its elements' errors in proportion.", "Without spin–orbit coupling, which lowers free atoms of Tl, Pb, Bi and Po, the cohesive energy is too high.", "The states at the Fermi level are averaged over about 0.1 eV.", "The formation energy is relative to ω-Ti (lower in r²SCAN than its usual form), fcc Pd (ferromagnetic in r²SCAN, unlike the real metal; the moments lower that metal by about 10 meV per Pd atom) and rhombohedral Bi.", "Our list of phases has no other structure of this formula, so none was compared.", "r²SCAN can give a metal moments that are too large, or that the real one lacks, and can choose the wrong order."], "caution": "Some of these results are doubtful; see the notes after them.", "values": {"formation_energy_eV_per_atom": -0.322, "energy_above_hull_meV_per_atom": 21, "cohesive_energy_eV_per_atom": 4.24, "band_gap_eV": 0.0, "states_at_fermi_level_per_eV_per_atom": 0.65, "unenhanced_sommerfeld_coefficient_mJ_per_K2_per_mol_of_atoms": 1.53, "density_g_per_cm3": 8.28, "volume_Å3_per_atom": 20.5, "magnetic_order": "antiferromagnetic", "kind_of_order_is_decided_in_this_method": false, "net_moment_μB_per_formula_unit": 0.0, "formation_energy_with_spin_orbit_eV_per_atom": -0.297, "band_gap_with_spin_orbit_eV": 0.0, "states_at_fermi_level_with_spin_orbit_per_eV_per_atom": 0.63, "dimensions_of_bonding": 3, "is_polar": false, "nearest_neighbours_Å": {"Pd–Pd": 2.53, "Ti–Pd": 2.7, "Ti–Bi": 2.89}, "neighbours": {"Ti": "2 Pd at 2.70 Å, 4 Bi (1 at 2.89, 1 at 3.00 and 2 at 3.06 Å) and 7 Ti (2 at 3.10, 3 at 3.14 and 2 at 3.37 Å)", "Pd": "2 Pd at 2.53 Å and 8 Ti at 2.70 Å", "Bi": "8 Ti (2 at 2.89, 2 at 3.00 and 4 at 3.06 Å)"}, "shortest_distances_of_other_pairs_Å": {"Bi–Bi": 3.94}, "lowest_mixture_of_other_formulas": [{"formula": "Ti5Bi4", "space_group": "I4/m", "share_of_atoms": 0.643, "formation_energy_eV_per_atom": -0.259, "structure_is_from": "Alexandria"}, {"formula": "Ti2Pd", "space_group": "I4/mmm", "share_of_atoms": 0.268, "formation_energy_eV_per_atom": -0.453, "structure_is_from": "the Materials Project"}, {"formula": "Ti2Pd3", "space_group": "Cmcm", "share_of_atoms": 0.089, "formation_energy_eV_per_atom": -0.616, "structure_is_from": "the Materials Project"}], "energy_above_that_mixture_meV_per_atom": 21}, "structure": {"cell": {"a": 10.645, "c": 5.065}, "sites": [["Ti", "16k", 0.0842, 0.2074, 0], ["Pd", "4a", 0, 0, 0.25], ["Bi", "8h", 0.1418, 0.6418, 0]], "relaxed_in": "r²SCAN", "before_relaxation": {"source": "a calculated one, made by putting other elements into a structure from the Materials Project or the Crystallography Open Database and relaxing it with the learned potential PET-OMat", "space_group": "I4/mcm", "cell": {"a": 10.677, "c": 5.028}, "sites": [["Ti", "16k", 0.0875, 0.2051, 0], ["Pd", "4a", 0, 0, 0.25], ["Bi", "8h", 0.138, 0.638, 0]]}}, "notes_on_the_results": {"notes": ["The values with spin–orbit coupling rest on a further run, with no atom moved and the spins started along c. All the others leave it out. In our tests on four compounds of Pb, formation energies lay 0.12 eV per atom below measured enthalpies on average without the coupling, and 0.03 below with it. The coupling's change in the states at the Fermi level is only rough, above all near a band's edge, since its tetrahedra aren't corrected for the bands' curvature.", "The relaxed crystal is itself among the listed phases, one built by analogy with a form of Ti₄NiBi₂.", "The magnetic order is undecided, since the lowest states are too close to rank with confidence.", "In its magnetic order, a distortion strains the crystal by up to 0.6% and shifts atoms by up to 0.01 Å, which is averaged out in the structure that is given."]}, "run_times": {"relaxation_and_ground_state": ["The learned potential PET-MAD, first guess at the structure, which DFT may not use (14 atoms): 12 s on 4 vCPUs (AMD EPYC).", "r²SCAN single point, 15 runs: from 10 s (14 atoms, 160 k-points, light settings) to 3.6 min (28 atoms, 160 k-points, spin-polarised) on 4 vCPUs, summing to 21 min.", "r²SCAN single point (28 atoms, 80 k-points, spin-polarised, light settings): 79 s on 16 vCPUs (Intel Xeon).", "r²SCAN relaxation, 2 runs (spin-polarised, 5 steps): 61 s (14 atoms, 160 k-points) and 2.8 min (28 atoms, 72 k-points) on 4 vCPUs (Intel Xeon).", "r²SCAN relaxation (28 atoms, 80 k-points, spin-polarised, 6 steps): 6 s on one H100 GPU.", "r²SCAN single point (14 atoms, 160 k-points, spin-polarised, light settings): 91 s on 4 vCPUs (Intel Xeon 6975P-C).", "r²SCAN single point with band energies (28 atoms, 160 k-points, bands at 118 k-points, spin-polarised): 7 s on one H100 GPU.", "r²SCAN single point with density of states (28 atoms, 48 k-points, 384-point k-mesh for the density of states, spin-polarised): 2.9 min on 4 vCPUs (AMD EPYC 9R45).", "r²SCAN+SOC single point with density of states (28 atoms, 48 k-points, 384-point k-mesh for the density of states): 32 min on 16 vCPUs (AMD EPYC).", "Together these used 11 vCPU-hours and 13 s of an H100."]}}